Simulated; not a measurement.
{"formula": "Pd3Ag", "space_group": "Imm2", "property": "optical response and colour of a metal", "method": {"name": "r²SCAN", "program": "dft", "known_error": "In our tests on 21 metals, its reflectance near 633 nm missed the measured one by 4 percentage points in the median, but by 19 to 28 in copper, TiN and AuAl₂, and in an earlier test by 38 in VN."}, "notes": ["The spectrum is that of independent particles, without local fields or spin–orbit coupling. The free electrons' damping isn't calculated, but taken as 0.1 eV. The transitions between bands are smeared by 0.1 eV, and their lifetimes, which would smooth peaks and dips, are left out.", "A reflectance is a flat surface's at normal incidence, and the colour is that of its mirror reflection in daylight. They and ε are means over polarisations. The film is free-standing and has that mean ε, and the sunlight is AM1.5G. The sphere is far smaller than the wavelength, and a value for a range is a mean over photon energy.", "r²SCAN puts the filled d bands of Ag too high, so any transitions from them begin too low, in a true metal by some tenths of an eV. These are the figures of the magnetic order that is given, and can change much with that order. The plasma energy and colour can be far off if the moments are false.", "The lowest plasmon is taken as the first energy at which ε₁ rises through zero with an ε₂ under 2, or under 5 if that zero is sharp. The strongest peak of energy loss can lie far higher."], "caution": "The crystal's structure or ground state is in some doubt; see the notes after the results.", "values": {"unscreened_plasma_energy_of_free_electrons_eV": 5.18, "least_unscreened_plasma_energy_over_polarisations_eV": 4.83, "polarisation_of_plasmon_and_onset": "along a", "lowest_plasmon_eV": 7.53, "interband_onset_eV": null, "reflectance_percent": {"450 nm": 57, "550 nm": 60, "633 nm": 63, "650 nm": 64}, "permittivity_at_633_nm": {"ε1": -8.8, "ε2": 17}, "interband_ε2": {"0.5 eV": 76, "0.75 eV": 46, "1 eV": 35, "1.25 eV": 29, "1.5 eV": 24, "2 eV": 16, "3 eV": 10, "5 eV": 5.2}, "plasmonic_quality_−ε1/ε2_at_633_nm": 0.52, "colour_CIELAB": {"L*": 82, "a*": 1, "b*": 3, "C*": 3}, "sunlight_absorbed_by_an_opaque_piece_percent": 33, "daylight_through_a_10_nm_film_percent": 26, "width_of_hyperbolic_range_eV": 0.0, "absorption_of_a_small_sphere_in_water_um2_per_um3": {"400 to 700 nm": 19, "700 to 1350 nm": 4.5}, "mean_interband_ε2_from_800_to_2500_nm": 38}, "structure": {"cell": {"a": 2.769, "b": 9.205, "c": 4.866}, "sites": [["Pd", "2a", 0, 0, 0], ["Pd", "4d", 0, 0.2526, 0.3223], ["Ag", "2b", 0, 0.5, 0.9967]], "relaxed_in": "r²SCAN", "starting_structure": "a calculated one from the Alexandria database"}, "ground_state": {"method": "r²SCAN", "program": "dft", "energy_above_hull_meV_per_atom": 26, "magnetic_order": "ferromagnetic", "kind_of_order_is_decided_in_this_method": false}, "notes_on_the_results": {"notes": ["The free electrons' plasma energy is 5.18 eV (5.7 along a, 4.8 along b and 4.9 along c). The plasmon is given for light polarised along a, where the crystal conducts best. With the transitions between bands, the lowest plasmon lies at 7.53 eV, where that polarisation's ε₁ rises through zero and ε₂, with the free electrons' part, is 1.7. By axis, the lowest plasmons are: 7.53 eV along a, 7.53 eV along b and 7.50 eV along c.", "For light polarised along a, the ε₂ of the transitions between bands is already over 1 at 0.3 eV, the lowest energy that is looked at, so no onset is given. A clear window, in which it stays under 1 just above the plasmon, is looked for only where the plasmon lies under 5 eV.", "At 633 nm, depending on the polarisation, it reflects 64% along a, 62% along b and 64% along c, a contrast of 2 points.", "The absorption of a small sphere of it in water has no strong, clear peak between 0.5 and 5 eV, but rises to 98 μm² per μm³ by 5 eV. The sphere's plasmon needs ε₁ near −3.5 and a small ε₂.", "The remaining notes are on the crystal's structure and ground state.", "Another structure of this formula, one built by analogy with a form of Pd₃Au, in space group Pm-3m, lies 16 meV per atom below the crystal.", "The magnetic order is undecided, since the lowest states are too close to rank with confidence. DFT often gives a metal weak moments that the real one lacks, so this one's may not be real."]}, "run_times": {"this_property": ["r²SCAN single point with independent-particle optics (4 atoms, 3,645 k-points, 74 bands, k·p interpolation between the k-points, spin-polarised): 2.6 min on 16 vCPUs (Intel Xeon)."]}}